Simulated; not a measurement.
{"property": "core-level binding energies and their shifts (XPS)", "surface": "bare GaAs(110)", "species": "GaEt3 (triethylgallium), after a reaction on the surface. It is split into C4H10Ga (bonded to the surface's As) and C2H5 (bonded to the surface's Ga). Within the adsorbate 1 Ga–C bond opened.", "structure_from": "r²SCAN+rVV10 in our DFT code relaxed it, after a search with a learned potential. That search was for the whole adsorbate and met this product on the way, so other products may lie lower, and the barrier to it wasn't calculated. In that functional it lies at -1.73 eV from the clean slab and the free adsorbate.", "series": ["Core levels of the products of the adsorption of GaEt3 on the bare (110) faces of zinc-blende semiconductors, changing the compound"], "slab": "The slab was cut from the bulk crystal, with 5 atomic layers and a bare, relaxed back. The lowest 2 are held. Here its cell has 31 Ga, 30 As, 6 C and 15 H in all, on 1.35 nm², which makes 0.74 of the added species per nm².", "definition": "A binding energy is the energy that takes one electron out of that atom's core shell, with the other electrons relaxed and the nuclei held, as in the main line of an X-ray photoelectron spectrum (XPS). It counts from the clean face's vacuum level, with the substrate's own lines held where they are on the clean face, as spectra are aligned in practice. A measured spectrum counts from the sample's Fermi level, and so lies several eV lower, so it's the distances between the lines here, the substrate's included, that compare with one. A shift is this line less the other, so that a positive one is a higher binding energy. Its initial-state part is the change in the depth of the shell's Kohn–Sham level without a hole, and its final-state part is the rest, which is negative where the hole is better screened. Satellites, multiplets and vibrations are left out.", "method": "Plane-wave PAW DFT in VASP 6.6.1, in r²SCAN, HSE06 and PBEsol, all on that one structure, with a cutoff of 450 eV, real-space projectors, Gaussian smearing of 0.05 eV, a shifted 2×2 mesh, and the Coulomb kernel cut off across the vacuum. The PAW files are Ga_d, As_GW, C and H. Each energy is the difference of two self-consistent total energies, with and without the hole (ΔSCF). The hole is spherical and has no spin, and the rest of the core is frozen. The runs have no spin. The electron leaves the slab. Our own classical correction turns the thin slab, with a hole in every cell, into a thick solid with one hole. It treats the hole as a charge in a layered dielectric (after Komsa and Pasquarello, Phys. Rev. Lett. 110, 095505, 2013), whose permittivity is the slab's own answer to a field in r²SCAN. With a hole the bands' fillings are held, with few or no empty bands, so VASP's warnings of too few bands and of their order are expected. The energy is minimised until a step gains under 3 meV, or for at most 16 steps (twice, if those still gain over 30), in PBEsol from the ground state's orbitals, and then in each other functional from the last one's. That aims at the state which grows out of the ground state, though where the hole pulls an empty level down, electrons can drift into it. HSE06 took one point of that mesh, plus r²SCAN's change from there to the whole mesh. Charges are Bader's, from critic2, and count the hole's own. They're only a rough guide to a shift, since a hole makes its atom's basin swell, and the border between two atoms of one element moves easily. So a species' gain of Bader electrons overstates what the hole draws from the slab, most of all where its atom is bonded to the surface. A bond here is a distance within about 0.4 Å of the sum of two covalent radii.", "scale": "The calculation gives only differences, so each functional is made to match one measured line of each element, which no shift depends on: Ga 2p3/2 at 1116.4 eV from the Fermi level in gallium (as given by the X-Ray Data Booklet), with HSE06 made to match r²SCAN on GaMe3 gas instead; C 1s at 290.84 eV in CH4 gas (as given by Wang and Chong, 2025); As 3d5/2 at 41.7 eV from the Fermi level in arsenic (as given by the X-Ray Data Booklet), with HSE06 made to match r²SCAN on AsH3 gas instead. ", "known_errors": "Our lab check was on bare and ended faces of Si, Ge, diamond and SiC, small organic molecules on Si and Ge, and bare III–V faces. r²SCAN missed 31 measured shifts between two lines of one element in one sample by 0.12 eV on average, or 25% of their mean size (HSE06 by 0.12 eV and PBEsol by 0.14 eV), and by 0.6 at most, and had the right sign in 24 of the 25 of 0.2 eV or more. It missed 6 distances between lines of unlike elements by 0.17 eV on average, or 0.06% (HSE06 by 0.16 eV and PBEsol by 0.24 eV), and by 0.3 at most. In a change of those from one species or surface to another it missed by 0.23 eV, or 25% of the changes' mean size. That met our own marks. It had no case like this one, with such a species on this sort of substrate, so these values' errors may be larger. The scale of Ga and As is set in a metallic crystal, and carries over to other materials less well. On such scales r²SCAN's binding energies of gases were off from measurements by -0.1 to +0.1 eV for Sn, -1.2 to -0.3 eV for Ti, -1.1 to -0.3 eV for Cr, +0.3 to +0.4 eV for Fe and +0.2 to +0.9 eV for Co (at most 0.3%), and no other element was tested. A distance between such a line and another element's has that error too, and shifts between like compounds should be surer. On the molecules by which we chose the PAW files, r²SCAN's shifts differed on average from those of all-electron PySCF, whose whole core relaxes, by 0.04 eV for Ga (2%; 4 molecules; 0.29 eV in the final-state part alone), 0.05 eV for C (1%; 10 molecules; 0.03 eV in the final-state part alone) and 0.07 eV for As (3%; 3 molecules; 0.03 eV in the final-state part alone). In tests on a few insulators and semiconductors, a line moved by 0.03 eV on average and 0.16 at most with the holes twice as far apart, at the same coverage (21 holes, in PBEsol); by 0.03 eV on average and 0.10 at most with a thicker slab (9 holes, in PBEsol); by 0.01 eV on average and 0.08 at most with a finer k-mesh (15 holes, in PBEsol); by 0.03 eV on average and 0.13 at most with a cutoff of 600 eV and exact projectors (9 holes, in r²SCAN). Between our thin slabs of one compound, the distance of the substrate's own lines from each other varies by up to about 0.4 eV (0.7 in SrTiO₃). No shift of a surface species from a free molecule was checked against measurements, and such a one also has the error of the face's vacuum level. The lines are for this coverage, and include the field of the species in the other cells. In three PBEsol tests outside metals, a quarter of the coverage moved a line by 0.14 to 0.37 eV, or 14 to 27% of the species' change to the vacuum level. A line also depends on its structure: bonds 0.02 Å shorter moved one molecule's Hf 4f by 0.22 eV.", "substrate": {"about": "Its own lines are of a hole on one atom near the clean slab's middle, which is only 4 Å under its outermost atoms, moved by their initial-state shifts to the mean of that element's atoms there.", "binding_energy_eV": {"Ga 2p3/2": {"r²SCAN": 1121.82, "HSE06": 1121.84, "PBEsol": 1121.66}, "As 3d5/2": {"r²SCAN": 45.7, "HSE06": 45.74, "PBEsol": 45.76}}, "electronic_permittivity_in_the_slab's_middle_in_r²SCAN": 12.0, "change_of_the_vacuum_level_from_the_clean_face's_in_r²SCAN_eV": -0.47}, "lines": [{"line": "Ga 2p3/2", "atom": "Ga1", "which_is": "Ga in C4H10Ga, bonded to 2 C, and to 2 As of the surface", "atoms_like_it_with_itself": 1, "bond_lengths_ang": {"C": [1.97, 1.98], "surface As": [2.54, 2.8]}, "height_over_the_clean_face's_outermost_heavy_atom_ang": 1.6, "binding_energy_eV": {"r²SCAN": 1121.8, "HSE06": 1121.82, "PBEsol": 1121.63}, "shifts": [{"from": "the substrate's own line", "eV": {"r²SCAN": -0.02, "HSE06": -0.02, "PBEsol": -0.03}, "initial-state_part_in_r²SCAN_eV": -0.45, "final-state_part_in_r²SCAN_eV": 0.43}, {"from": "free GaEt3's Ga bonded to 3 C", "eV": {"r²SCAN": -0.96, "HSE06": -0.95, "PBEsol": -1.03}, "initial-state_part_in_r²SCAN_eV": 1.26, "final-state_part_in_r²SCAN_eV": -2.22}], "in_r²SCAN": {"bader_charge_without_and_with_the_hole_e": [1.07, 1.12], "species'_gain_of_bader_electrons_with_the_hole": 0.59, "correction_for_the_hole's_images_already_included_eV": 2.33}}, {"line": "C 1s", "atom": "C2", "which_is": "C in C2H5, bonded to 2 H and C, and to Ga of the surface", "atoms_like_it_with_itself": 1, "bond_lengths_ang": {"H": [1.09, 1.09], "C": [1.52], "surface Ga": [1.98]}, "height_over_the_clean_face's_outermost_heavy_atom_ang": 1.6, "binding_energy_eV": {"r²SCAN": 288.1, "HSE06": 288.09, "PBEsol": 288.21}, "shifts": [{"from": "free GaEt3's C bonded to 2 H, C and Ga", "eV": {"r²SCAN": -1.39, "HSE06": -1.43, "PBEsol": -1.4}, "initial-state_part_in_r²SCAN_eV": 0.5, "final-state_part_in_r²SCAN_eV": -1.89}], "in_r²SCAN": {"bader_charge_without_and_with_the_hole_e": [-0.3, -1.15], "species'_gain_of_bader_electrons_with_the_hole": 0.41, "correction_for_the_hole's_images_already_included_eV": 2.43}}, {"line": "C 1s", "atom": "C3", "which_is": "C in C4H10Ga, bonded to 2 H, C and Ga", "atoms_like_it_with_itself": 2, "bond_lengths_ang": {"H": [1.09, 1.1], "C": [1.52], "Ga": [1.98]}, "height_over_the_clean_face's_outermost_heavy_atom_ang": 2.9, "binding_energy_eV": {"r²SCAN": 288.83, "HSE06": 288.83, "PBEsol": 288.9}, "shifts": [{"from": "free GaEt3's C bonded to 2 H, C and Ga", "eV": {"r²SCAN": -0.65, "HSE06": -0.68, "PBEsol": -0.7}, "initial-state_part_in_r²SCAN_eV": 0.98, "final-state_part_in_r²SCAN_eV": -1.63}], "in_r²SCAN": {"bader_charge_without_and_with_the_hole_e": [-0.33, -1.15], "species'_gain_of_bader_electrons_with_the_hole": 0.31, "range_of_the_like_atoms'_initial-state_shifts_from_this_one_eV": [0.0, 0.3], "correction_for_the_hole's_images_already_included_eV": 2.63}}, {"line": "C 1s", "atom": "C4", "which_is": "C in C4H10Ga, bonded to 3 H and C", "atoms_like_it_with_itself": 2, "bond_lengths_ang": {"H": [1.09, 1.09, 1.1], "C": [1.52]}, "height_over_the_clean_face's_outermost_heavy_atom_ang": 2.4, "binding_energy_eV": {"r²SCAN": 289.47, "HSE06": 289.46, "PBEsol": 289.42}, "shifts": [{"from": "free GaEt3's C bonded to 3 H and C", "eV": {"r²SCAN": -0.85, "HSE06": -0.88, "PBEsol": -0.92}, "initial-state_part_in_r²SCAN_eV": 0.82, "final-state_part_in_r²SCAN_eV": -1.67}], "in_r²SCAN": {"bader_charge_without_and_with_the_hole_e": [0.03, -1.09], "species'_gain_of_bader_electrons_with_the_hole": 0.19, "correction_for_the_hole's_images_already_included_eV": 2.56}}, {"line": "C 1s", "atom": "C5", "which_is": "C in C2H5, bonded to 3 H and C", "atoms_like_it_with_itself": 1, "bond_lengths_ang": {"H": [1.09, 1.09, 1.09], "C": [1.52]}, "height_over_the_clean_face's_outermost_heavy_atom_ang": 2.8, "binding_energy_eV": {"r²SCAN": 289.29, "HSE06": 289.25, "PBEsol": 289.28}, "shifts": [{"from": "free GaEt3's C bonded to 3 H and C", "eV": {"r²SCAN": -1.03, "HSE06": -1.08, "PBEsol": -1.06}, "initial-state_part_in_r²SCAN_eV": 0.5, "final-state_part_in_r²SCAN_eV": -1.53}], "in_r²SCAN": {"bader_charge_without_and_with_the_hole_e": [0.02, -1.11], "species'_gain_of_bader_electrons_with_the_hole": 0.24, "correction_for_the_hole's_images_already_included_eV": 2.65}}, {"line": "Ga 2p3/2", "atom": "Ga6", "which_is": "surface Ga bonded to 3 As, and to C of the species", "atoms_like_it_with_itself": 1, "bond_lengths_ang": {"As": [2.49, 2.49, 2.58], "species C": [1.98]}, "height_over_the_clean_face's_outermost_heavy_atom_ang": -0.1, "binding_energy_eV": {"r²SCAN": 1121.41, "HSE06": 1121.43, "PBEsol": 1121.29}, "shifts": [{"from": "the substrate's own line", "eV": {"r²SCAN": -0.41, "HSE06": -0.41, "PBEsol": -0.37}, "initial-state_part_in_r²SCAN_eV": -0.67, "final-state_part_in_r²SCAN_eV": 0.26}], "in_r²SCAN": {"bader_charge_without_and_with_the_hole_e": [0.88, 0.87], "correction_for_the_hole's_images_already_included_eV": 2.23}}, {"line": "As 3d5/2", "atom": "As7", "which_is": "surface As bonded to 3 Ga, and to Ga of the species", "atoms_like_it_with_itself": 2, "bond_lengths_ang": {"Ga": [2.41, 2.45, 2.58], "species Ga": [2.54]}, "height_over_the_clean_face's_outermost_heavy_atom_ang": -0.2, "binding_energy_eV": {"r²SCAN": 45.67, "HSE06": 45.72, "PBEsol": 45.74}, "shifts": [{"from": "the substrate's own line", "eV": {"r²SCAN": -0.03, "HSE06": -0.02, "PBEsol": -0.02}, "initial-state_part_in_r²SCAN_eV": -0.17, "final-state_part_in_r²SCAN_eV": 0.14}], "in_r²SCAN": {"bader_charge_without_and_with_the_hole_e": [-0.77, -0.79], "range_of_the_like_atoms'_initial-state_shifts_from_this_one_eV": [0.0, 0.09], "correction_for_the_hole's_images_already_included_eV": 2.22}}], "agreement_of_the_functionals": {"shifts_whose_sign_they_agree_on": 6, "shifts_whose_sign_they_disagree_on": 0, "other_shifts_within_0.1_eV_of_zero_in_one_or_more": 2, "their_mean_span": "0.04 eV, or 7% of the shifts' mean size"}, "clean_face's_top_atoms'_binding_energies_in_r²SCAN_eV": ["As bonded to 3 Ga, 0.0 Å deep: 45.49", "Ga bonded to 3 As, 0.7 Å deep: 1122.11"], "structure": {"about": "In Å, with z along the outward normal. The atoms with lines are numbered, and the rest of the species and the slab's nearest atoms follow.", "cell_ang": [[11.98, 0.0, 0.0], [0.0, 11.295, 0.0], [0.0, 0.0, 23.0]], "atoms": ["Ga1 0.00 0.00 0.00", "C2 3.79 -3.19 0.04", "C3 -0.21 -1.43 1.35", "C4 -0.12 -2.85 0.81", "C5 3.66 -2.29 1.27", "Ga6 3.87 -2.14 -1.64", "As7 1.72 -0.72 -1.73", "C -1.38 2.32 1.18", "C -0.28 1.94 0.19", "H -1.55 3.40 1.21", "H -2.32 1.83 0.92", "H -1.11 2.00 2.19", "H 0.67 2.43 0.41", "H -0.58 2.24 -0.83", "H 0.83 -3.04 0.31", "H -0.23 -3.60 1.60", "H -0.92 -3.06 0.08", "H -1.18 -1.26 1.84", "H 0.56 -1.26 2.11", "H 4.52 -1.62 1.36", "H 2.76 -1.67 1.22", "H 3.60 -2.87 2.19", "H 2.96 -3.90 -0.03", "H 4.71 -3.78 0.08", "Ga -0.23 3.90 -2.21", "Ga -0.24 -1.94 -2.40", "Ga 1.74 0.66 -3.75", "As 3.77 -3.50 -3.72", "As 5.75 -0.52 -1.53", "As -2.14 -0.66 -1.68", "As -0.23 2.10 -3.83", "As 1.78 5.07 -1.57", "As -6.21 5.06 -1.57", "As -2.24 5.09 -1.57"]}, "run_times": ["the ground state of a slab in VASP, in PBEsol and then r²SCAN, with its answer to a field (82 atoms): 714 s on 16 vCPUs (Intel Xeon).", "the ground state of a slab in VASP, in PBEsol and then r²SCAN and then HSE06 (82 atoms): 1,411 s on 16 vCPUs (AMD EPYC).", "a core hole of a slab in VASP, in PBEsol and then r²SCAN, 7 runs (82 atoms): 369 to 673 s each on 16 vCPUs (AMD EPYC, Intel Xeon).", "a core hole of a slab in VASP, in PBEsol and then r²SCAN and then HSE06, 7 runs (82 atoms): 778 to 1,282 s each on 16 vCPUs (AMD EPYC, Intel Xeon)."]}